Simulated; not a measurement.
{"formula": "NiPd5", "space_group": "P4/mmm", "property": "a calculation that gave no result", "of": {"calculation": "small strains"}, "method": {"name": "small strains, for the crystal as relaxed in r²SCAN", "program": "The DFT code for the ground state"}, "notes": ["The remaining notes are on the crystal's structure and ground state.", "r²SCAN can give a metal moments that are too large, or that the real one lacks, and can choose the wrong order."], "structure": {"cell": {"a": 2.748, "c": 11.352}, "sites": [["Ni", "1a", 0, 0, 0], ["Pd", "1d", 0.5, 0.5, 0.5], ["Pd", "2g", 0, 0, 0.3253], ["Pd", "2h", 0.5, 0.5, 0.1484]], "relaxed_in": "r²SCAN", "starting_structure": "a calculated one from the Alexandria database"}, "ground_state": {"method": "r²SCAN", "program": "dft", "energy_above_hull_meV_per_atom": 2, "magnetic_order": "ferromagnetic"}, "notes_on_the_results": {"notes": ["A strained cell's electrons did not reach self-consistency."]}, "run_times": {"this_calculation": ["r²SCAN relaxation in a fixed cell for the elastic constants (6 atoms, 3,750 k-points, spin-polarised, 4 steps): 13 min on 16 vCPUs (AMD EPYC).", "r²SCAN relaxation in a fixed cell for the elastic constants, with its SCF unconverged, 4 runs (6 atoms, 3,750 k-points, spin-polarised): 8.2 to 22 min each on 16 vCPUs (AMD EPYC), summing to 57 min.", "Together these used 19 vCPU-hours."]}}